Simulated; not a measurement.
{"formula": "K2PoCl6", "space_group": "P2_1/c", "property": "Bader charges", "method": {"name": "r²SCAN+rVV10, with Bader's analysis of the density", "program": "our DFT code", "known_error": "In our tests on over 100 crystals, our DFT code's and VASP's mean charges of an element differed by 0.01 e in the median, and by about 0.3 e at most, in perchlorates, where our DFT code's match a calculation with all the electrons."}, "notes": ["A Bader charge is not an oxidation state: in a salt it's usually smaller, and in an alloy it also counts how the atoms share the space.", "Our own script averages the atoms' charges, and gives any maximum of the density on a bond between two like atoms of a non-metal or metalloid to those atoms.", "The values leave out spin–orbit coupling.", "The remaining notes are on the crystal's structure and ground state.", "Nearly all the compounds of Po from which the hull is built are copies of like elements' compounds, so a missing competing phase is likelier than usual.", "Without spin–orbit coupling, the gap in r²SCAN+rVV10 of a compound of Pb, Bi or Po can be far wider than the real one, as it is in PbTe and Bi₂Te₃.", "With spin–orbit coupling a gap in r²SCAN+rVV10 is usually too narrow, so it needn't be nearer the real one than the gap without."], "structure": {"cell": {"a": 7.023, "b": 7.549, "c": 12.078, "beta": 124.26}, "sites": [["K", "4e", 0.2751, 0.0789, 0.7495], ["Po", "2a", 0, 0, 0], ["Cl", "4e", 0.1679, 0.0156, 0.2546], ["Cl", "4e", 0.2284, 0.707, 0.0401], ["Cl", "4e", 0.3487, 0.1884, 0.0441]], "relaxed_in": "r²SCAN+rVV10", "starting_structure": "a guess, made by putting other elements into another crystal's structure, with its cell estimated from like compounds, by learned potentials and a fit to DFT's volumes"}, "values": {"mean_charges_e": {"K": 0.87, "Po": 2.0, "Cl": -0.62}, "mean_basin_volumes_Å3": {"K": 21.3, "Po": 18.3, "Cl": 33.7}}, "ground_state": {"method": "r²SCAN+rVV10", "program": "our DFT code", "energy_above_hull_meV_per_atom": 0, "magnetic_order": "none"}, "run_times": {"this_property": ["Our DFT code, r²SCAN+rVV10 single point with Bader charges (18 atoms, 72 k-points): 18 s on 16 vCPUs (Intel Xeon)."]}}